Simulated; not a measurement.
{"formula": "AuTa2F12", "space_group": "P-1", "property": "relaxed structure and formation energy", "method": {"name": "r²SCAN+rVV10", "program": "dft", "known_error": "On crystals of molecules or chains in our tests, it missed measured formation enthalpies by 0.07 eV per atom and volumes by 3% on average; but in 131 F-rich crystals, r²SCAN+rVV10, mostly without a U, made every volume smaller than the measured one, by 6% on average. Its competing phases and elements may have used any of our builds. Put on one zero, their energies agreed within 0.13 meV per atom in nine of ten, but about one magnetic run in fifty ended in another state."}, "notes": ["The values with spin–orbit coupling rest on a further run, with no atom moved and the spins started along c. All the others leave it out.", "The hull is built from a list of measured and predicted phases of these elements, in the same method. Most of those were relaxed by a learned potential and then loosely by DFT, which in a few left the potential's cell as it was.", "In our tests the cohesive energies of 22 transition metals missed by 0.4 eV per atom on average, and a compound carries its elements' errors in proportion.", "A label such as F1 counts that element's sites, in the structure's order.", "The formation energy is relative to fcc Au, bcc Ta and F₂ molecules.", "Our list of phases has no other structure of this formula, so none was compared.", "Without a U, the gap in r²SCAN+rVV10 of a compound with moments on an open d shell can be several times too narrow.", "With spin–orbit coupling a gap in r²SCAN+rVV10 is usually too narrow, so it needn't be nearer the real one than the gap without.", "r²SCAN+rVV10 can choose the wrong magnetic order, or give one to a crystal that really has none."], "caution": "Some of these results are doubtful; see the notes after them.", "values": {"formation_energy_eV_per_atom": -2.979, "energy_above_hull_meV_per_atom": 19, "cohesive_energy_eV_per_atom": 5.05, "band_gap_eV": 1.59, "gap_is_direct": false, "least_direct_gap_eV": 2.08, "density_g_per_cm3": 6.14, "volume_Å3_per_atom": 14.18, "magnetic_order": "ferromagnetic", "kind_of_order_is_decided_in_this_method": false, "net_moment_μB_per_formula_unit": 1.0, "formation_energy_with_spin_orbit_eV_per_atom": -2.977, "band_gap_with_spin_orbit_eV": 1.44, "dimensions_of_bonding": 1, "is_polar": false, "nearest_neighbours_Å": {"Ta–F": 1.84, "Au–F": 2.11}, "neighbours": {"Au": "6 F (2 at 2.11, 2 at 2.14 and 2 at 2.67 Å) [AuF₄ square, angles 85 to 95°; 2 more F at 3.04 Å]", "Ta": "6 F at 1.84 to 2.03 Å [TaF₆ octahedron, angles 81 to 98°]", "F1, F2 and F4": "1 Ta at 1.84 to 1.87 Å", "F3 and F5": "1 Ta at 2.02 to 2.03 Å and 1 Au at 2.11 to 2.14 Å (Ta–F–Au 125 to 140°)", "F6": "1 Ta at 1.89 Å and 1 Au at 2.67 Å (Ta–F–Au 146°)"}, "shortest_distances_of_other_pairs_Å": {"Au–Ta": 3.69}, "lowest_mixture_of_other_formulas": [{"formula": "TaF5", "space_group": "C2/m", "share_of_atoms": 0.8, "formation_energy_eV_per_atom": -3.488, "structure_is_from": "the Materials Project"}, {"formula": "Au3F8", "space_group": "P2_1/c", "share_of_atoms": 0.183, "formation_energy_eV_per_atom": -1.137, "structure_is_from": "the Materials Project"}, {"formula": "Au", "share_of_atoms": 0.017}], "energy_above_that_mixture_meV_per_atom": 19}, "structure": {"cell": {"a": 4.973, "b": 5.268, "c": 8.708, "alpha": 78.97, "beta": 89.99, "gamma": 72.15}, "sites": [["Au", "1a", 0, 0, 0], ["Ta", "2i", 0.2435, 0.5437, 0.7199], ["F", "2i", 0.1289, 0.2311, 0.2755], ["F", "2i", 0.1563, 0.2929, 0.6229], ["F", "2i", 0.179, 0.3136, 0.9226], ["F", "2i", 0.3284, 0.754, 0.5438], ["F", "2i", 0.3141, 0.7672, 0.8703], ["F", "2i", 0.372, 0.6558, 0.2253]], "relaxed_in": "r²SCAN+rVV10", "before_relaxation": {"source": "a guess, made by putting other elements into another crystal's structure, and relaxing or resizing it with learned potentials", "space_group": "P-1", "cell": {"a": 5.284, "b": 5.491, "c": 9.171, "alpha": 76.63, "beta": 86.32, "gamma": 65.31}, "sites": [["Au", "1a", 0, 0, 0], ["Ta", "2i", 0.2332, 0.5167, 0.7297], ["F", "2i", 0.1452, 0.265, 0.2531], ["F", "2i", 0.1769, 0.2757, 0.6377], ["F", "2i", 0.2026, 0.2698, 0.9252], ["F", "2i", 0.2777, 0.7448, 0.5576], ["F", "2i", 0.2811, 0.728, 0.8722], ["F", "2i", 0.3784, 0.6864, 0.2296]]}}, "notes_on_the_results": {"notes": ["DFT reaches this structure both by itself and after a learned potential has taken the relaxation's first steps. No distortion of lower symmetry was looked for, except any that an order of spins or orbitals brings, so the crystal may be unstable against one.", "The lowest orders that were compared lie within 1 meV per magnetic atom of each other, so in this method the crystal would order only below about 10 K, if at all, unless other pairs of spins couple more strongly.", "Through its 6 F, Au shares corners with 6 Ta. Through its 6 F, Ta shares corners with 3 Au.", "The strongest bonds, judged by their lengths, form chains, and the shortest contact between those is Au–F at 2.67 Å.", "The magnetic order is undecided, since the lowest states are too close to rank with confidence.", "The band gap runs from the top of the valence bands at the zone-boundary point k = (0, 0.5, 0) in the majority spin to the bottom of the conduction bands at the zone-boundary point k = (0.5, 0, 0) in the other. The least direct gap within one spin lies at the zone-boundary point k = (0.5, 0, 0). Here k is in the reciprocal axes of the conventional cell."]}, "run_times": {"relaxation_and_ground_state": ["The learned potential PET-MAD, first guess at the structure, which DFT may not use (15 atoms): 14 s on 4 vCPUs (Intel Xeon).", "r²SCAN+rVV10 single point, 18 runs (spin-polarised): from 7 s (15 atoms, 32 k-points, light settings) to 22 s (30 atoms, 48 k-points, light settings) on 16 vCPUs (AMD EPYC), summing to 3.3 min.", "r²SCAN+rVV10 single point (15 atoms, 32 k-points, light settings): 9 s on 4 vCPUs (AMD EPYC).", "r²SCAN+rVV10 relaxation, 8 runs (spin-polarised): from 10 s (15 atoms, 32 k-points, 2 steps) to 44 s (30 atoms, 24 k-points, 13 steps) on 16 vCPUs (AMD EPYC), summing to 2.9 min.", "r²SCAN+rVV10 single point with band energies, 3 runs (15 atoms, spin-polarised): from 10 s (32 k-points, bands at 19 k-points) to 32 s (196 k-points, bands at 172 k-points) on 16 vCPUs (AMD EPYC), summing to 66 s.", "r²SCAN+rVV10+SOC single point with band energies, 2 runs (15 atoms, 32 k-points): 64 s (bands at 19 k-points) and 6.6 min (with a search for the band edges over many further k-points) on 16 vCPUs (AMD EPYC).", "Together these used 4.0 vCPU-hours."]}}